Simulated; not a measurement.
{"formula": "K2SiF6", "space_group": "P6_3mc", "property": "surface energy and band edges", "of": {"face": "(2 1 -3 0)", "termination": "F, with F at 0.24 Å, half a plane of F at 0.59 Å, half a plane of K at 0.69 Å, half a plane of F at 0.87 Å, F at 1.04 Å, KSi at 1.30 Å and F at 1.56 Å beneath it as cut"}, "method": {"name": "r²SCAN on a slab, with HSE06 for the band edges that are marked so", "program": "dft", "known_error": "In our tests on ten faces, ionisation energies were on average 0.4 eV off in HSE06 and 0.8 in r²SCAN, and up to 1.1 and 1.7 too low (MgO), and seven faces' affinities 0.3 and 0.4 eV off on average, and up to 0.9 and 1.2; the surface energy is untested."}, "notes": ["The band edges are the crystal's own, and leave out the face's states in the gap.", "The cut isn't flat, but goes round some atoms.", "The cut breaks 32.5 K–F (2.78 to 3.03 Å) bonds per nm², for the two new faces together.", "The slab is bare and stoichiometric. A learned potential (PET-OMat) chose its cut and starting positions, from which r²SCAN relaxed it, with its middle held. A reconstruction may have been missed.", "The remaining notes are on the crystal's structure and ground state.", "The gap of a halide in r²SCAN is typically 25 to 35% too narrow, by our tests."], "caution": "Some of these results are doubtful; see the notes after them.", "values": {"surface_energy_J_per_m2": 0.33, "ionisation_energy_eV": 8.87, "electron_affinity_eV": 0.25, "ionisation_energy_hse06_eV": 10.03, "electron_affinity_hse06_eV": 0.06, "gap_at_face_eV": 7.13, "filled_surface_states_above_valence_top_eV": 0.78, "empty_surface_states_below_conduction_bottom_eV": 0.72, "tensile_surface_stress_averaged_over_directions_N_per_m": -0.1, "outer_atoms_move_out_from_slab_middle_A": {"F": -0.15}}, "structure": {"cell": {"a": 5.596, "c": 9.142}, "sites": [["K", "2a", 0, 0, 0], ["K", "2b", "1/3", "2/3", 0.2214], ["Si", "2b", "1/3", "2/3", 0.8393], ["F", "6c", 0.1887, 0.8113, 0.7351], ["F", "6c", 0.4756, 0.5244, 0.9479]], "relaxed_in": "r²SCAN", "starting_structure": "a measured one from the Crystallography Open Database", "slab": {"atoms": 162, "thickness_A": 16.5, "surface_cell": {"a": 9.14, "b": 14.81, "gamma": 90.0}}}, "ground_state": {"method": "r²SCAN", "program": "dft", "energy_above_hull_meV_per_atom": 0, "magnetic_order": "none"}, "notes_on_the_results": {"notes": ["The lowest of the face's empty states lies only 0.97 eV under the vacuum level, and so may reach well outside the face.", "The gap is wider than any in our tests, so the band edges may be off by more than in those."]}, "run_times": {"this_property": ["The learned potential PET-OMat, first guess at the structure, which DFT may not use (18 atoms): 12 s on 4 vCPUs (AMD EPYC).", "The learned potential PET-OMat, screening and relaxations of candidate slabs, 5 runs (at most 128 atoms): from 2.3 min to 8.4 min (both of those: 1 face) on 16 vCPUs (AMD EPYC), summing to 27 min.", "r²SCAN single point, 10 runs (cell with vacuum): from 16 s (54 atoms, 16 k-points) to 2.2 min (162 atoms, 6 k-points) on 16 vCPUs (Intel Xeon), summing to 11 min.", "r²SCAN single point, 6 runs: from 7 s to 35 s (both of those: 18 atoms, 48 k-points) on 4 vCPUs (Intel Xeon), summing to 1.8 min.", "r²SCAN relaxation in a fixed cell, 6 runs (cell with vacuum): from 35 s (54 atoms, 6 k-points, 5 steps) to 2.6 min (108 atoms, 4 k-points, 6 steps) on 16 vCPUs, summing to 9.2 min.", "r²SCAN single point with band energies, 3 runs (cell with vacuum): from 2.2 min (90 atoms, 12 k-points, bands at 18 k-points) to 10 min (162 atoms, 6 k-points, bands at 12 k-points) on 16 vCPUs (Intel Xeon), summing to 15 min.", "r²SCAN single point with band energies, 2 runs (18 atoms, bands at 1 k-point): 6 s (32 k-points) and 7 s (48 k-points) on 4 vCPUs (Intel Xeon).", "HSE06 single point, 4 runs: from 22 s (18 atoms, 32 k-points) to 3.3 min (108 atoms, 2 k-points, cell with vacuum) on 16 vCPUs (Intel Xeon), summing to 8.4 min.", "Together these used 19 vCPU-hours.", "These runs were for 5 cuts of its faces together."]}}